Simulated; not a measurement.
{"formula": "SrHgCd2F8", "space_group": "Pmmm", "property": "refractive index and optical absorption", "method": {"name": "r²SCAN by independent particles, moved to HSE06's gap, without excitons, local fields, phonons or spin–orbit coupling", "program": "dft", "known_error": "In our tests on 54 crystals with direct gaps over 1.2 eV, it missed the refractive index measured below the gap by 3% on average, while Abbe numbers were about a quarter too high, and absorption near the edge was often only half the measured."}, "notes": ["If p, d or f levels of Hg form a band edge, spin–orbit coupling mixes them, which can brighten a weak or forbidden transition, though not one that parity forbids, and can shrink the spread between polarisations.", "The onsets rest on HSE06's gap, which is too narrow in such halides, and leave out excitons, which lower a real edge and so take back part of that error. In our tests on five, that gap lay from 1.5 eV under the measured edge of absorption to 0.3 above it.", "The remaining notes are on the crystal's structure and ground state.", "The gap of a halide in r²SCAN is typically 25 to 35% too narrow, by our tests.", "With spin–orbit coupling a gap in r²SCAN is usually too narrow, so it needn't be nearer the real one than the gap without."], "caution": "Some of these results are doubtful; see the notes after them.", "values": {"refractive_index_at_long_wavelengths": 1.6, "electronic_permittivity": 2.56, "refractive_index_at_589_nm": 1.62, "birefringence_at_long_wavelengths": 0.004, "birefringence_at_589_nm": 0.005, "abbe_number": 54, "onset_of_direct_absorption_at_1_per_μm_eV": 5.32, "onset_above_band_gap_eV": 0.81, "onset_of_direct_absorption_at_10_per_μm_eV": 5.86, "direct_absorption_at_589_nm_per_μm": 0, "efficiency_of_an_ideal_solar_cell_0.5_μm_thick_by_direct_absorption_percent": 0.0}, "structure": {"cell": {"a": 3.913, "b": 5.558, "c": 7.771}, "sites": [["Sr", "1a", 0, 0, 0], ["Hg", "1c", 0, 0, 0.5], ["Cd", "2t", 0.5, 0.5, 0.2546], ["F", "2o", 0.5, 0.2656, 0], ["F", "2p", 0.5, 0.2563, 0.5], ["F", "4u", 0, 0.2617, 0.2563]], "relaxed_in": "r²SCAN", "starting_structure": "a calculated one from the Alexandria database"}, "ground_state": {"method": "r²SCAN", "program": "dft", "energy_above_hull_meV_per_atom": 15, "magnetic_order": "none"}, "notes_on_the_results": {"notes": ["Every transition is moved up by 1.40 eV, which makes the least direct gap 4.56 eV, as in HSE06. The band gap in HSE06 is 4.51 eV, and without phonons nothing is absorbed between the two.", "The transition across r²SCAN's least direct gap, at Γ, is forbidden or nearly so: its Kane energy 2|p|²/m is under 0.01 eV. The first transition at that point whose mean Kane energy is 1 eV or more lies 1.08 eV higher.", "Direct absorption that is under 1 per μm, but can still matter in a thick piece, begins at the least direct gap of 4.56 eV.", "Some polarisation reaches 1 per μm at 5.24 eV, and at 5.52 eV all of them do, a spread of 0.28 eV. By axis, it is first reached at 5.28 eV along a, 5.24 eV along b and 5.52 eV along c.", "Up to 12 eV, the mean ε₂, smoothed by 0.1 eV, has peaks of 1.2 at 6.6 eV and 1.2 at 9.4 eV.", "Spin–orbit coupling, which is left out, narrows the least direct gap by 0.22 eV, and may move the onsets by as much."]}, "run_times": {"this_property": ["HSE06 single point with band energies (12 atoms, 32 k-points, bands at 1 k-point): 9 s on 16 vCPUs (AMD EPYC).", "r²SCAN single point with independent-particle optics (12 atoms, 96 k-points, 48-point k-mesh for the optics, 105 bands, k·p interpolation between the k-points): 29 s on 4 vCPUs (AMD EPYC).", "r²SCAN single point with independent-particle optics (12 atoms, 96 k-points, 1 k-point for the optics, 25 empty bands): 11 s on 4 vCPUs (AMD EPYC).", "Together these used 5.1 vCPU-minutes."]}}